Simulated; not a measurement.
{"formula": "Rb3Pr3P4S16", "space_group": "P-1", "property": "point defect", "of": {"defect": "interstitial S"}, "method": {"name": "HSE06 supercell at one k-point, with the atoms held where r²SCAN+rVV10 left them after a search in PBEsol, and corrected for its size", "program": "VASP 6.6.1, with our DFT code for the band gap and the permittivities, and pydefect 0.10.1 for the correction"}, "notes": ["Charges from +2 to −2 were calculated, in a supercell of 104 atoms whose images lie 12.8 Å apart. There, at one mean-value k-point, away from Γ, VASP relaxed 16 defect structures with PBEsol, and then, with r²SCAN+rVV10, the best at each charge that the defect held. A relaxation stops, often at its first step in the second functional, once it is predicted to gain under 4 meV more in the first or 8 meV in the second, and that gain is counted. One that runs out of steps may have up to 50 meV left. The size correction (after Kumagai and Oba) uses a static permittivity of 6.2 to 9.6 by axis.", "Each charge's spin was chosen at a k-point that splits degenerate levels, and in PBEsol unless another came close there, so a higher one may be the true one. Only its likeliest places were calculated, so a lower one may have been missed. Only the nearest neighbours are listed, so longer bonds may be left out.", "The remaining notes are on the crystal's structure and ground state.", "Pr is calculated as trivalent, with its 4f electrons held in the core, so their moment and levels are left out. Its PAW file is pslibrary's, regenerated with an added f projector that was set by agreement with VASP.", "The gap in r²SCAN+rVV10 is usually too narrow, but the 4f levels that are left out, above all Pr's and Tb's, can really lie inside a wide gap, and make the real one narrower still."], "values": {"host_band_gap_eV": 3.27, "stable_charges": [2, 1, 0, -2], "transition_levels": [{"charges": "+2/+1", "above_valence_band_eV": 0.45, "below_conduction_band_eV": 2.82}, {"charges": "+1/0", "above_valence_band_eV": 0.47, "below_conduction_band_eV": 2.8}, {"charges": "0/-2", "above_valence_band_eV": 2.9, "below_conduction_band_eV": 0.37}]}, "structure": {"cell": {"a": 9.267, "b": 10.505, "c": 14.499, "alpha": 83.52, "beta": 87.93, "gamma": 80.34}, "sites": [["Rb", "2i", 0.1105, 0.1901, 0.2537], ["Rb", "2i", 0.231, 0.4207, 0.6492], ["Rb", "2i", 0.2934, 0.9181, 0.923], ["Pr", "2i", 0.2462, 0.4685, 0.9978], ["Pr", "2i", 0.2571, 0.7193, 0.2644], ["Pr", "2i", 0.2681, 0.9836, 0.5254], ["P", "2i", 0.0329, 0.2791, 0.9021], ["P", "2i", 0.0528, 0.7465, 0.489], ["P", "2i", 0.4944, 0.4281, 0.1848], ["P", "2i", 0.4928, 0.0647, 0.6853], ["S", "2i", 0.0011, 0.6839, 0.9612], ["S", "2i", 0.0589, 0.9133, 0.3959], ["S", "2i", 0.0581, 0.876, 0.1244], ["S", "2i", 0.0752, 0.5581, 0.1751], ["S", "2i", 0.1279, 0.5891, 0.4228], ["S", "2i", 0.1569, 0.2522, 0.4667], ["S", "2i", 0.1799, 0.747, 0.6011], ["S", "2i", 0.252, 0.2593, 0.883], ["S", "2i", 0.2732, 0.0803, 0.7038], ["S", "2i", 0.2862, 0.6311, 0.8281], ["S", "2i", 0.3957, 0.9414, 0.1949], ["S", "2i", 0.3943, 0.2885, 0.1389], ["S", "2i", 0.43, 0.4662, 0.314], ["S", "2i", 0.4436, 0.6016, 0.0959], ["S", "2i", 0.4476, 0.1016, 0.3789], ["S", "2i", 0.4511, 0.7852, 0.4058]], "relaxed_in": "r²SCAN+rVV10", "starting_structure": "a measured one from the Crystallography Open Database"}, "ground_state": {"method": "r²SCAN+rVV10", "program": "our DFT code", "energy_above_hull_meV_per_atom": 0, "magnetic_order_without_4f_moments": "none"}, "notes_on_the_results": {"notes": ["VASP then ran HSE06 on six of the defect's structures and on the perfect cell, with the atoms held. Those are the states that were stable in r²SCAN or might become so, and the hybrid hasn't tested any other charge. The valence-band top is the perfect cell's highest level, moved by r²SCAN's step from its k-point to the true top, and the gap of 3.3 eV is HSE06's by our DFT code. The 4f electrons of Pr are held in the core, so any band edge, level or trapping that they would bring is left out.", "As the Fermi level rises through the gap, the defect's charge goes from +2 to +1, then 0, then −2. (+2/+1) lies 0.45 eV above the valence-band top and 2.82 eV below the conduction-band bottom. (+1/0) lies 0.47 eV above the valence-band top and 2.80 eV below the conduction-band bottom. (0/−2) lies 2.90 eV above the valence-band top and 0.37 eV below the conduction-band bottom. It takes more than one electron at once (negative U), and there the charge −1 lies 0.55 eV higher.", "Counting from the valence-band top, the study from r²SCAN+rVV10's energies, in the same gap, has (+2/+1) at 0.31 eV; (+1/0) at 0.71 eV; (0/−2) at 2.87 eV.", "At a charge of −2, it has 1 P at 2.19 Å and 1 Pr at 2.74 Å, and one S atom has moved 1.5 Å away from it. At a charge of 0, it has 1 S at 2.05 Å, and one S atom has moved 1.1 Å away from it. At a charge of +1, with one unpaired electron and 63% of the atoms' spin on one S, it has 1 S at 1.96 Å. At a charge of +2, it has 2 S at 2.01 to 2.17 Å, and one Rb atom has moved 0.7 Å away from it.", "The charge +1 is stable by only 0.01 eV, which is within this method's error, so it may not be stable at all. In the study in r²SCAN, the last hole at a charge of +2 is bound hardly more deeply, if at all, than one that traps itself in the perfect crystal, which gains 0.24 eV with its self-interaction avoided. So it may belong or pass to the host, and that charge may not be stable. In the study in r²SCAN, the last electron at a charge of −2 is bound hardly more deeply, if at all, than one that traps itself in the perfect crystal, which gains perhaps 0.25 eV with its self-interaction avoided. So it may belong or pass to the host, and that charge may not be stable. HSE06 often makes so wide a gap too narrow, by a few tenths of an eV or, in the widest, by over 2 eV, so levels may lie further from one edge or both than is given, and one just inside the true gap may be missed."], "on_the_method": {"known_error": "This sort of defect wasn't checked systematically, but donors' levels deeper than 0.1 eV were 0.3 eV from measured ones on average, and anion vacancies' 0.5 eV."}}, "run_times": {"this_property": ["Our DFT code, r²SCAN single point, 2 runs (52 atoms): 21 s (8 k-points) and 33 s (32 k-points) on 16 vCPUs (Intel Xeon).", "Our DFT code, r²SCAN single point with band energies, 4 runs (52 atoms): from 17 s (18 k-points, bands at 4 k-points) to 90 s (8 k-points, bands at 41 k-points) on 16 vCPUs (Intel Xeon), summing to 3.5 min.", "Our DFT code, HSE06 single point with band energies (52 atoms, 4 k-points, bands at 3 k-points): 13 min on 32 vCPUs (Intel Xeon).", "Our DFT code, r²SCAN DFPT Γ-point phonons, permittivity and Born charges with their ground state (52 atoms, 12 k-points, 16-point k-mesh for the field's response in a reduced basis): 2.4 h on 16 vCPUs (AMD EPYC).", "pydefect, finite-size charge corrections, 27 runs: 2 to 6 s each on 4 vCPUs, summing to 76 s.", "Its runs, timed or not, include those on the perfect crystal, and the semilocal search for the defect's structures."]}}